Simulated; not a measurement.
{"formula": "NaBaYWO6", "space_group": "F-43m", "property": "electric field gradients and quadrupole couplings", "method": {"name": "r²SCAN", "program": "dft", "known_error": "In our tests on 74 crystals, 83 quadrupole couplings of various elements lay typically 10% from the measured ones, and within 25% four times in five, though small ones can be far off."}, "notes": ["The gradients are for atoms at rest. Vzz is the tensor's principal value of largest size. A coupling is the size of eQVzz/h, for the isotope's tabulated quadrupole moment Q (Stone, IAEA, INDC(NDS)-0833, 2021).", "Spin–orbit coupling is left out, which can move the gradients at and beside W. In our tests it moved some heavy elements' by next to nothing, and Bi's in Bi₂Se₃ by over half.", "The remaining notes are on the crystal's structure and ground state.", "The gap in r²SCAN is typically 20 to 30% too narrow, by our tests."], "values": {"sites": {"Na": {"Vzz_1e21_V_per_m2": 0.0}, "Ba": {"Vzz_1e21_V_per_m2": 0.0}, "Y": {"Vzz_1e21_V_per_m2": 0.0}, "W": {"Vzz_1e21_V_per_m2": 0.0}, "O": {"Vzz_1e21_V_per_m2": -0.85, "asymmetry": 0.33, "Vzz_axis": "along ⟨110⟩", "isotope": "17O", "quadrupole_coupling_size_MHz": 0.527, "highest_NQR_line_MHz": 0.155}}}, "structure": {"cell": {"a": 8.3}, "sites": [["Na", "4a", 0, 0, 0], ["Ba", "4b", 0.5, 0.5, 0.5], ["Y", "4c", 0.25, 0.25, 0.25], ["W", "4d", 0.75, 0.75, 0.75], ["O", "24g", 0.5186, 0.25, 0.25]], "relaxed_in": "r²SCAN", "starting_structure": "a calculated one from the Materials Project"}, "ground_state": {"method": "r²SCAN", "program": "dft", "energy_above_hull_meV_per_atom": 44, "magnetic_order": "none"}, "notes_on_the_results": {"notes": ["By Löwdin's projections, O's p orbital along the axis of Vzz holds 1.70 electrons, and the two across it 1.64 each on average. These counts move charge from anions to cations, so they compare only between sites with like neighbours, and to about 0.03 electron. In our tests an imbalance of under 0.2 electron followed the gradient poorly."]}, "run_times": {"this_property": ["r²SCAN single point with electric field gradients (10 atoms, 7×7×7 k-mesh): 5 s on 4 vCPUs (AMD EPYC).", "r²SCAN single point (10 atoms, 7×7×7 k-mesh): 5 s on 4 vCPUs (AMD EPYC).", "Together these used 40 vCPU-seconds."]}}